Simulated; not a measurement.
{"formula": "Ca2Mg(PO4)2·2H2O", "space_group": "P-1", "property": "Seebeck coefficient against doping and temperature", "of": {"carriers": "holes"}, "method": {"name": "Boltzmann equation at a constant relaxation time, on r²SCAN's bands with spin–orbit coupling", "program": "The DFT code and BoltzTraP2 26.3.1", "known_error": "In our only tests with gaps over 1 eV in r²SCAN, on three oxides and TiCoSb, whose gaps reach 2.2 eV, it fell short of all 14 measured coefficients, typically by a third."}, "notes": ["BoltzTraP2 interpolated the bands from 303 k-points that symmetry leaves distinct, and misses further points near the edges by about 1 meV.", "Each mass is that of one parabolic band with as many holes and the same conductivity or Seebeck coefficient.", "The values without an axis are for grains of all orientations side by side. In so low a symmetry the axes are the conductivity's principal ones, which are found anew at each doping and temperature.", "While one sign of carrier conducts, the coefficient depends on how the relaxation time changes with energy, and not on its length. The second set of values has scattering in proportion to the density of states, which in doped crystals missed measurements by more, nearly always falling short, and sometimes had the wrong sign.", "Doping only moves the Fermi level in the static crystal's bands, which is crude at 10²¹ per cm³. Phonon drag and polarons are left out, and whether the crystal can be so doped or so heated isn't calculated.", "The remaining notes are on the crystal's structure and ground state.", "The gap in r²SCAN is typically 20 to 30% too narrow, by our tests."], "caution": "Some of these results are doubtful; see the notes after them.", "values": {"net_doping_per_cm3": [1e+18, 1e+19, 1e+20, 1e+21], "seebeck_coefficient_microvolt_per_K": {"300 K": [656, 458, 265, 100], "600 K": [752, 554, 357, 170], "900 K": [812, 614, 416, 224]}, "seebeck_coefficient_with_scattering_by_density_of_states_microvolt_per_K": {"300 K": [590, 393, 200, 32], "600 K": [683, 484, 287, 98], "900 K": [742, 544, 346, 152]}, "seebeck_coefficient_by_axis_microvolt_per_K": {"best conducting": {"300 K": [660, 462, 268, 102], "600 K": [751, 552, 355, 168], "900 K": [805, 607, 409, 216]}, "second": {"300 K": [654, 456, 263, 102], "600 K": [751, 553, 356, 167], "900 K": [807, 609, 411, 218]}, "third": {"300 K": [651, 453, 259, 91], "600 K": [757, 559, 362, 182], "900 K": [839, 640, 443, 256]}}, "conductivity_over_relaxation_time_1e18_per_ohm_m_s": {"300 K": [0.0075, 0.075, 0.73, 5.9], "600 K": [0.0047, 0.047, 0.46, 3.8], "900 K": [0.003, 0.03, 0.29, 2.6]}, "conductivity_over_relaxation_time_by_axis_1e18_per_ohm_m_s": {"best conducting": {"300 K": [0.011, 0.11, 1.1, 9.1], "600 K": [0.0071, 0.07, 0.69, 5.8], "900 K": [0.0044, 0.044, 0.44, 3.9]}, "second": {"300 K": [0.0075, 0.075, 0.73, 5.8], "600 K": [0.0046, 0.046, 0.45, 3.8], "900 K": [0.0029, 0.029, 0.29, 2.6]}, "third": {"300 K": [0.0038, 0.038, 0.37, 2.7], "600 K": [0.0023, 0.023, 0.23, 1.9], "900 K": [0.0016, 0.016, 0.16, 1.4]}}, "fermi_level_below_the_valence_band_top_eV": {"300 K": [-0.13, -0.07, -0.01, 0.08], "600 K": [-0.34, -0.22, -0.1, 0.03], "900 K": [-0.58, -0.4, -0.22, -0.03]}, "conductivity_mass_in_electron_masses": {"300 K": [3.7, 3.8, 3.8, 4.8], "600 K": [6.0, 6.1, 6.2, 7.4], "900 K": [9.5, 9.5, 9.6, 11]}, "seebeck_mass_in_electron_masses": {"300 K": [3.5, 3.5, 3.6, 3.6], "600 K": [3.7, 3.7, 3.7, 3.7], "900 K": [3.9, 3.9, 3.9, 3.9]}, "highest_power_factor_over_relaxation_time_1e10_W_per_m_K2_s": {"300 K": 6.9, "600 K": 11, "900 K": 13}, "doping_at_that_power_factor_per_cm3": {"300 K": 4e+20, "600 K": 9e+20, "900 K": 1e+21}, "seebeck_coefficient_at_that_power_factor_microvolt_per_K": {"300 K": 157, "600 K": 182, "900 K": 224}, "gap_of_these_bands_eV": 6.35}, "structure": {"cell": {"a": 5.438, "b": 5.718, "c": 6.779, "alpha": 107.44, "beta": 97.22, "gamma": 108.65}, "sites": [["Ca", "2i", 0.3479, 0.6987, 0.2391], ["Mg", "1a", 0, 0, 0], ["H", "2i", 0.0803, 0.1698, 0.6831], ["H", "2i", 0.1457, 0.1231, 0.3974], ["P", "2i", 0.3359, 0.6658, 0.7559], ["O", "2i", 0.0686, 0.9497, 0.2779], ["O", "2i", 0.1063, 0.666, 0.8719], ["O", "2i", 0.2799, 0.3769, 0.6144], ["O", "2i", 0.3655, 0.8425, 0.6244], ["O", "2i", 0.4038, 0.2543, 0.0713]], "relaxed_in": "r²SCAN", "starting_structure": "a measured one from the Crystallography Open Database"}, "ground_state": {"method": "r²SCAN", "program": "dft", "energy_above_hull_meV_per_atom": 0, "magnetic_order": "none"}, "notes_on_the_results": {"notes": ["The bands have a gap of 6.35 eV, against a gap of 6.35 eV without spin–orbit coupling.", "Within 0.3 eV of their top, the valence bands have maxima at the zone-boundary point k = (0, 0.5, −0.5) (one valley), at a point near k = (0.01, −0.28, 0.13) (2 valleys, 0.21 eV lower), at the zone-boundary point k = (0, 0, 0.5) (one valley, 0.22 eV lower), at a point near k = (−0.37, 0.47, 0.08) (2 valleys, 0.26 eV lower) and further off at other points. Here k is in the reciprocal axes of the conventional cell. Valleys with a barrier of under 15 meV between them count as one.", "The highest power factor is sought among the dopings of 10¹⁷ to 10²¹ per cm³ that give the coefficient the carriers' own sign, and leave the Fermi level within 0.5 eV of the gap. At 900 K it is still rising at one of those limits."]}, "run_times": {"this_property": ["r²SCAN+SOC single point with band energies, 3 runs (19 atoms, 60 k-points): from 18 s (bands at 71 k-points) to 31 s (bands at 166 k-points) on 16 vCPUs (AMD EPYC), summing to 69 s.", "BoltzTraP2, band interpolation and Boltzmann transport (19 atoms, 9 bands, 303 irreducible k-points): 10 s on 4 vCPUs (AMD EPYC).", "BoltzTraP2, band interpolation and search for valleys (19 atoms, 9 bands, 303 irreducible k-points): 7 s on 4 vCPUs (AMD EPYC).", "Together these used 20 vCPU-minutes."]}}